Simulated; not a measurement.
{"formula": "YCu", "space_group": "Pm-3m", "property": "optical response and colour of a metal", "method": {"name": "r²SCAN", "program": "dft", "known_error": "In our tests on 21 metals, its reflectance near 633 nm missed the measured one by 4 percentage points in the median, but by 19 to 28 in copper, TiN and AuAl₂, and in an earlier test by 38 in VN."}, "notes": ["The spectrum is that of independent particles, without local fields or spin–orbit coupling. The free electrons' damping isn't calculated, but taken as 0.1 eV. The transitions between bands are smeared by 0.1 eV, and their lifetimes, which would smooth peaks and dips, are left out.", "A reflectance is a flat surface's at normal incidence, and the colour is that of its mirror reflection in daylight. They and ε are means over polarisations. The film is free-standing and has that mean ε, and the sunlight is AM1.5G. The sphere is far smaller than the wavelength, and a value for a range is a mean over photon energy.", "r²SCAN puts the filled d bands of Cu too high, so any transitions from them begin too low, in a true metal by some tenths of an eV.", "The lowest plasmon is taken as the first energy at which ε₁ rises through zero with an ε₂ under 2, or under 5 if that zero is sharp. The strongest peak of energy loss can lie far higher. Over 8 eV ε₁ often grazes zero, so the plasmon can be many eV wide, and another zero could have counted. Its energy hasn't been tested against measurement.", "The remaining notes are on the crystal's structure and ground state.", "A real form can lie above another if it is made at high pressure or temperature. DFT can also misrank two forms, as r²SCAN puts rutile above anatase, and hcp Co above bcc."], "caution": "The crystal's structure or ground state is in some doubt; see the notes after the results.", "values": {"unscreened_plasma_energy_of_free_electrons_eV": 5.35, "lowest_plasmon_eV": 10.34, "interband_onset_eV": null, "reflectance_percent": {"450 nm": 35, "550 nm": 36, "633 nm": 49, "650 nm": 55}, "permittivity_at_633_nm": {"ε1": -3.2, "ε2": 5.3}, "interband_ε2": {"0.5 eV": 42, "0.75 eV": 47, "1 eV": 36, "1.25 eV": 13, "1.5 eV": 6.9, "2 eV": 5.0, "3 eV": 6.4, "5 eV": 8.7}, "plasmonic_quality_−ε1/ε2_at_633_nm": 0.61, "colour_CIELAB": {"L*": 68, "a*": 5, "b*": 5, "C*": 7}, "sunlight_absorbed_by_an_opaque_piece_percent": 38, "daylight_through_a_10_nm_film_percent": 51, "absorption_of_a_small_sphere_in_water_um2_per_um3": {"400 to 700 nm": 30, "700 to 1350 nm": 6.0}, "mean_interband_ε2_from_800_to_2500_nm": 29}, "structure": {"cell": {"a": 3.463}, "sites": [["Y", "1a", 0, 0, 0], ["Cu", "1b", 0.5, 0.5, 0.5]], "relaxed_in": "r²SCAN", "starting_structure": "a calculated one from the Materials Project"}, "ground_state": {"method": "r²SCAN", "program": "dft", "energy_above_hull_meV_per_atom": 21, "magnetic_order": "none"}, "notes_on_the_results": {"notes": ["The mean ε₁ first rises through zero at 2.17 eV, but with an ε₂ of 6.6 that is too damped to count as a plasmon. The lowest zero that is sharp, or has little loss, is the plasmon at 10.34 eV.", "Up to 8 eV, the mean ε₂ of the transitions between bands has local peaks of 47 at 0.7 eV and 11 at 4.3 eV. It is already over 1 at 0.3 eV, the lowest energy that is looked at, so no onset is given. A clear window, in which it stays under 1 just above the plasmon, is looked for only where the plasmon lies under 5 eV.", "Between 0.5 and 5 eV, a small sphere of it in water absorbs with its most prominent peak at 1.96 eV, where its cross-section for each volume is 39 μm² per μm³ and ε is −3.2 + 5.3i. By 5 eV that cross-section has risen further, to 61. The sphere's plasmon needs ε₁ near −3.5 and a small ε₂.", "The remaining notes are on the crystal's structure and ground state.", "The crystal lies 21 meV per atom above another structure of this formula, one from the Materials Project in space group Pnma."]}, "run_times": {"this_property": ["r²SCAN single point with independent-particle optics (2 atoms, 1,458 k-points, 18 empty bands): 16 s on 4 vCPUs (AMD EPYC)."]}}